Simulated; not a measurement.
{"formula": "Li6B4O9", "space_group": "P2_1/c", "property": "orbital make-up of the electronic states", "method": {"name": "r²SCAN, with Löwdin's projections of the states", "program": "our DFT code", "known_error": "In our tests on 61 crystals, our DFT code and VASP agreed within 0.05 eV on a centre and 1 point on a share nine times in ten, but another choice of orbitals often changes a share by 10 to 60% of itself, and typically moves a centre by 0.1 eV, or by 0.3 for an early metal's d and 0.7 for a metal's p."}, "notes": ["Our DFT code projects the states on free atoms' orbitals, made orthogonal by Löwdin's method, and our own script averages over energy, so counts and shares are approximate.", "A shell's centre is the mean energy of the middle 80% of its filled states, over all its element's atoms, and its marks are the means around their 10% and 90% points. Its count includes its share of the bonds, so a formally empty shell has one too.", "What a shell has below the lowest energy that is counted, as in the 2s bands of N, O and F, is left out, so its count can be short.", "Energies are from the valence-band top, and states are counted down to −12 eV. A shell may have gaps between its marks, so its centre is a mean and needn't be a level. Weight in a distant band can pull a mark far out, and the centre too.", "The shares of the highest filled and the lowest empty state are means over any states that are degenerate with them. Those within 0.3 eV can differ, since a flatter band nearby can outweigh that state.", "The remaining notes are on the crystal's structure and ground state.", "The gap in r²SCAN is typically 20 to 30% too narrow, by our tests."], "caution": "Some of these results are doubtful; see the notes after them.", "values": {"filled_shells": {"B 2p": {"electrons_per_atom": 1.1, "centre_eV": -4.63, "lower_mark_eV": -7.8, "upper_mark_eV": -2.5}, "O 2p": {"electrons_per_atom": 5.1, "centre_eV": -2.66, "lower_mark_eV": -6.3, "upper_mark_eV": -0.6}}, "shares_within_0.3_eV_of_the_valence_band_top_percent": {"O 2p": 97, "B 2p": 1, "the rest": 2}, "shares_within_0.3_eV_of_the_conduction_band_bottom_percent": {"B 2p": 3, "O 2p": 3, "the rest": 94}, "shares_of_the_highest_filled_state_percent": {"O 2p": 98, "the rest": 2}, "shares_of_the_lowest_empty_state_percent": {"B 2p": 2, "O 2p": 1, "the rest": 97}}, "structure": {"cell": {"a": 3.301, "b": 23.332, "c": 9.555, "beta": 107.09}, "sites": [["Li", "4e", 0.1284, 0.2065, 0.3026], ["Li", "4e", 0.129, 0.5575, 0.4592], ["Li", "4e", 0.248, 0.0417, 0.4895], ["Li", "4e", 0.305, 0.7038, 0.6487], ["Li", "4e", 0.3526, 0.143, 0.0226], ["Li", "4e", 0.3644, 0.6199, 0.1815], ["B", "4e", 0.3756, 0.1479, 0.5645], ["B", "4e", 0.369, 0.586, 0.7028], ["B", "4e", 0.4218, 0.2429, 0.083], ["B", "4e", 0.496, 0.0234, 0.2376], ["O", "4e", 0.2166, 0.1405, 0.4208], ["O", "4e", 0.244, 0.6242, 0.5942], ["O", "4e", 0.2673, 0.2316, 0.9387], ["O", "4e", 0.3151, 0.5281, 0.6627], ["O", "4e", 0.3378, 0.5263, 0.1171], ["O", "4e", 0.446, 0.0979, 0.6505], ["O", "4e", 0.4632, 0.0692, 0.1456], ["O", "4e", 0.4826, 0.1995, 0.6383], ["O", "4e", 0.4684, 0.7015, 0.3125]], "relaxed_in": "r²SCAN", "starting_structure": "a measured one from the Crystallography Open Database"}, "ground_state": {"method": "r²SCAN", "program": "our DFT code", "energy_above_hull_meV_per_atom": 8, "magnetic_order": "none"}, "notes_on_the_results": {"notes": ["The rest of the states lies in shells that aren't named, such as most elements' outer s, or in no orbital, as between the atoms. At the conduction-band bottom it is so large that the named shells are a poor description. Most metals' empty p shells aren't projected on, so their neighbours' counts and shares take in part of that weight."]}, "run_times": {"this_property": ["Our DFT code, r²SCAN single point with density of states (76 atoms, 72 k-points, 306-point k-mesh for the density of states): 3.3 min on 16 vCPUs (AMD EPYC)."]}}